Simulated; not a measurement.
{"property": "migration barrier of a dopant or an impurity", "host": "HfZrO4", "host_structure": "ordered ferroelectric", "guest": "Ca", "defect": "interstitial Ca", "charge": 2, "unpaired_electrons": 0, "choice_of_charge": "Only this charge was tried. It needn't be the stable one at a given Fermi level.", "definition": "The highest point of the lowest path that was found on which the guest can travel without end in at least one direction, counted from the defect's lowest form (a form is a relaxed local minimum), at a fixed charge and spin. As for diffusion in equilibrium, the path needn't pass through that form, though a guest that starts there has to get out of it first. The guest may take a host atom's site while that atom stays beside it (within 3.3 Å for the lowest form, unless the path has a lower one, and about 4.7 Å on the way, or 0.3 Å more in the larger cell). It leaves out the energy to form the defect, and any trapping at others.", "method": "Plane-wave PAW DFT in our DFT code, on the host's r²SCAN lattice, with the supercell fixed and all atoms free. Forms were relaxed from many starts and joined by climbing-image elastic bands, in r²SCAN at 420 eV, in 96 sites with one mean-value k-point. The search then went on from its low forms and hops in 240 sites with the Γ point. In all it took 175 relaxations and 118 bands in r²SCAN. r²SCAN's barrier is from single points on the deciding structures, at 520 eV with one mean-value k-point. HSE06's adds to each of those the change from r²SCAN to HSE06 in the 96-site cell, where both relaxed the forms and the bands. HSE06 had no search of its own. The barrier has no spin polarisation. Single points at 420 eV, with the searches' k-points, then tested the lowest form and the highest saddle against r²SCAN's triplet and, if that lay under 2.5 eV above, against a start with opposite spins. Warnings about magnetism can come from those. A charged cell has a uniform background, and no correction, which would nearly cancel in a barrier. There is no zero-point, thermal, spin–orbit or added dispersion term.", "known_errors": "Against measured barriers of interstitials, r²SCAN missed 13 in covalent semiconductors, mostly silicon, by 0.11 eV on average (at worst 0.75 too low); 5 of H, Li and He in TiO₂, SnO₂ and In₂O₃ by 0.42 eV on average (at worst 1.15 too low); and 10 loosely measured ones, most in nitrides, by 0.43 eV on average (at worst 1.15 too low). HSE06 did about as well. None was of a halogen or in HfO₂, ZrO₂ or Al₂O₃, and a measured barrier can include trapping or be along a harder direction. The search can miss a lower form or path. A second one, with other random starts and twice the effort, moved 3 of 97 barriers by over 0.1 eV. VASP, on the same structures, came within 0.02 eV of 18 r²SCAN barriers of closed-shell defects in hosts with a gap, on average, and 0.11 at worst.", "doubts": ["Some of these results are doubtful; see the notes after them."], "migration_barrier_eV": {"r2SCAN": 2.2, "HSE06": 2.1}, "r2SCAN_barrier_is_for_travel": "along [1 0 0]", "directions": {"about": "These are r²SCAN's as relaxed, and those by extent count from form A. Directions and planes are in the conventional cell, and stand for their equivalents, which together may span more dimensions than one path does. All but the lowest had a lighter search, and so are upper bounds.", "r2SCAN_barriers_by_extent_of_travel_eV": {"along [1 0 0]": 2.19, "within the (0 1 0) plane": 2.31, "in all three dimensions": 2.46}}, "path": {"about": "Structures and energies here are r²SCAN's as relaxed, before the final single points, and energies count from form A. A letter stands for all of a form's copies by symmetry, and a hop may be taken either way. Up to five of the lowest forms are listed, with those on the path. Other atoms than those named may lie well off their sites.", "forms": {"A": {"r2SCAN_energy_eV": 0.0, "is": "Ca between the sites. Nearest to the guest are 7 O at 2.08 to 2.59 Å."}, "B": {"r2SCAN_energy_eV": 0.16, "is": "Ca between the sites. Nearest to the guest are 6 O at 2.06 to 2.35 Å."}, "C": {"r2SCAN_energy_eV": 0.47, "is": "Ca 0.7 Å from a site of Zr, with a displaced Zr atom 2.7 Å from it. Nearest to the guest are 6 O at 2.09 to 2.51 Å."}, "D": {"r2SCAN_energy_eV": 0.59, "is": "Ca 0.7 Å from a site of Hf, with a displaced Hf atom 2.7 Å from it. Nearest to the guest are 4 O at 2.09 to 2.29 Å and 2 O at 2.49 to 2.50 Å."}, "E": {"r2SCAN_energy_eV": 0.63, "is": "Ca 0.5 Å from a site of Hf, with a displaced Hf atom 2.8 Å from it. Nearest to the guest are 4 O at 2.07 to 2.33 Å."}}, "hops": [{"hop": 1, "between": ["A", "B"], "largest_moves": "Ca by 3.3 Å", "r2SCAN_energies_along_it_eV": [0.0, 0.26, 1.11, 1.7, 2.19, 1.93, 1.76, 1.53, 0.98, 0.4, 0.16], "is_the_highest": true}, {"hop": 2, "between": ["A", "B"], "largest_moves": "Ca by 3.4 Å", "r2SCAN_energies_along_it_eV": [0.0, 0.16, 0.68, 1.54, 2.16, 1.8, 0.89, 0.59, 0.28, 0.16]}], "a_sequence_of_hops_that_repeats": [1, 2], "at_the_highest_saddle": "Nearest to the guest are 5 O at 2.06 to 2.33 Å.", "in_HSE06": "Its value is from another path than this one, which comes close in r²SCAN."}, "r2SCAN_as_relaxed_by_sites_in_the_supercell_eV": {"96": 1.85, "240": 2.19, "96, for the larger cell's form and saddle": 2.01}, "structures": {"about": "The cells are the host's r²SCAN ones. The atoms are those within 4.5 Å of the guest, in Å from it, as r²SCAN relaxed them. The saddle needn't lie beside the lowest form.", "space_group": "Pc (7)", "conventional_cell_ang": [[5.079, 0.0, 0.0], [0.0, 5.051, 0.0], [-0.016, 0.0, 5.266]], "supercell_ang": [[10.173, -10.103, -5.266], [-10.173, -10.103, 5.266], [-5.046, -10.103, -10.531]], "lowest_form": ["Ca 0.00 0.00 0.00", "O -1.37 1.17 -1.04", "O 0.88 -1.31 1.47", "O 1.44 1.57 0.48", "O -1.61 -1.21 0.97", "O 0.88 -1.60 -1.33", "O -0.99 1.43 1.67", "O 1.45 0.80 -2.00", "O -1.62 -1.36 -1.65", "Zr 2.74 0.09 -0.22", "Hf -0.27 -2.78 0.05", "Hf -0.43 2.78 -0.03", "Hf -0.33 -0.20 -2.82", "Hf -0.36 -0.22 2.85", "Zr -3.03 -0.18 -0.37", "O 1.43 0.82 3.19", "O 3.49 -1.26 1.07", "O 0.91 3.55 -1.38", "O 1.49 -3.62 0.58", "O -3.67 1.50 0.56", "O -1.07 1.49 -3.57", "Zr 2.12 2.52 2.31", "O 3.51 -1.43 -1.57", "Zr 2.21 -2.60 2.38", "O -1.09 -3.61 1.76", "O 0.89 3.92 1.25", "O 0.96 -1.20 -4.01", "O -1.62 3.65 -1.60", "O 3.83 1.31 1.51", "O -1.63 -1.60 3.72", "O -3.74 0.81 -2.11", "O 0.91 -1.53 4.02", "O -1.66 3.94 1.09", "Zr 2.20 -2.54 -2.88", "Zr 2.18 2.49 -2.95", "Zr -2.91 2.47 2.31", "Zr -2.90 -2.55 2.28", "O -1.11 -4.25 -0.92"], "highest_saddle": ["Ca 0.00 0.00 0.00", "O -0.72 1.71 0.90", "O 0.65 -1.85 -0.74", "O 0.19 -0.85 2.06", "O 2.01 1.04 0.03", "O -0.33 1.13 -2.01", "Zr 1.37 -0.34 -2.21", "O -2.13 -1.48 0.76", "Hf -1.85 0.20 1.97", "Hf -1.62 2.53 -0.88", "O -2.42 -0.91 -1.79", "Zr 0.95 -2.67 1.37", "O -2.94 1.11 0.16", "Zr 1.01 2.66 1.45", "Hf -1.64 -2.63 -1.03", "O -0.19 -1.22 -3.11", "O 2.82 -1.65 0.84", "O -0.53 1.27 3.25", "O 0.20 3.50 -0.44", "O 2.09 1.44 2.74", "Hf 3.37 0.10 1.67", "O 2.30 1.40 -2.72", "O 3.29 -0.85 -1.80", "Hf -1.71 0.12 -3.52", "O -0.38 -3.93 0.29", "O -2.89 1.54 -2.48", "Zr 0.89 0.07 4.06", "Hf 3.37 2.37 -1.01", "Zr -4.21 0.15 -1.24", "O -2.48 -0.93 3.51", "O -0.42 -3.70 -2.36", "O 2.70 -0.93 3.42", "O -3.04 1.59 2.85", "Hf 3.49 -2.66 -0.89"]}, "notes_on_the_results": {"doubts": ["r²SCAN's barrier changed by +0.34 eV from the smaller supercell to the larger, so it may not be converged in the cell's size."]}, "warnings_in_any_run_including_those_set_aside": {"cutoff_below_recommended": "The cutoff of 420 eV is below the recommended 500 eV.", "changed_orbitals": "An atom's p, d or f electrons moved to other orbitals or atoms between two SCF runs.", "neb_end_point": "The first end point is at least 0.674 eV higher than another geometry on the same side of the energy maximum, so the barrier from this end point is underestimated."}, "run_times": ["a first look at one charge, with several r²SCAN relaxations side by side, in our DFT code (97 atoms): 276 s on 16 vCPUs (AMD EPYC).", "a stretch of the search, which is many r²SCAN relaxations and elastic bands, in our DFT code, 6 runs (97 to 241 atoms): 1,755 to 6,402 s each on 16 vCPUs (AMD EPYC).", "r²SCAN single point, in our DFT code, 2 runs (97 atoms): 24 to 34 s each on 16 vCPUs (AMD EPYC).", "r²SCAN single point, at the higher cutoff and on the finer mesh, in our DFT code, 6 runs (241 atoms): 88 to 109 s each on 16 vCPUs (AMD EPYC).", "relaxations in r²SCAN and then in HSE06, in our DFT code, 2 runs (97 atoms): 110 to 122 s each on 16 vCPUs (AMD EPYC).", "elastic bands in r²SCAN and then in HSE06, with their ends' relaxations, in our DFT code, 4 runs (97 atoms): 783 to 917 s each on 16 vCPUs (AMD EPYC).", "HSE06 single point, in our DFT code (97 atoms): 73 s on 16 vCPUs (AMD EPYC).", "r²SCAN single points that test a closed shell against spin-polarised states, in our DFT code, 3 runs (97 to 241 atoms): 91 to 277 s each on 16 vCPUs (AMD EPYC, Intel Xeon)."]}